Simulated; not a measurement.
{"formula": "Ra4ScWReO12", "space_group": "R3m", "property": "spin–orbit splittings at the band edges", "method": {"name": "r²SCAN with spin–orbit coupling", "program": "dft", "known_error": "In our tests on 11 semiconductors with no atom heavier than tellurium, r²SCAN's split-off energies were typically 5% under the measured ones (in Carrier and Wei, arXiv:cond-mat/0403409), while its gaps are usually too narrow, and its spin splittings have had only one test against measurement (Sakano et al., arXiv:1205.3005)."}, "notes": ["The bands, and so the gap, were made self-consistent with spin–orbit coupling, with no atom moved.", "Coordinates of k are in the reciprocal axes of the conventional cell.", "The remaining notes are on the crystal's structure and ground state.", "Nearly all the compounds of Ra from which the hull is built are copies of like elements' compounds, so a missing competing phase is likelier than usual.", "The gap in r²SCAN is typically 20 to 30% too narrow, by our tests.", "With spin–orbit coupling a gap in r²SCAN is usually too narrow, so it needn't be nearer the real one than the gap without."], "caution": "Some of these results are doubtful; see the notes after them.", "structure": {"cell": {"a": 5.858, "c": 28.499}, "sites": [["Ra", "3a", 0, 0, 0], ["Ra", "3a", 0, 0, 0.1566], ["Ra", "3a", 0, 0, 0.4209], ["Ra", "3a", 0, 0, 0.582], ["Sc", "3a", 0, 0, 0.2927], ["W", "3a", 0, 0, 0.7105], ["Re", "3a", 0, 0, 0.8716], ["O", "9b", 0.1557, 0.8443, 0.7431], ["O", "9b", 0.1557, 0.8443, 0.913], ["O", "9b", 0.1728, 0.8272, 0.3322], ["O", "9b", 0.1813, 0.8187, 0.5046]], "relaxed_in": "r²SCAN", "starting_structure": "a guess, made by putting other elements into another crystal's structure, with its cell estimated from like compounds, by learned potentials and a fit to DFT's volumes"}, "values": {"r²SCAN_gap_without_the_coupling_eV": 2.35, "r²SCAN_gap_with_the_coupling_eV": 2.23, "valence_top_at": "Γ", "conduction_bottom_at": "near k = (0.47, 0, 1.25)", "valence_spin_splitting_meV": 0, "valence_spin_splitting_coefficient_α_eV_Å": "under 0.05", "conduction_spin_splitting_meV": 14, "conduction_spin_splitting_coefficient_α_eV_Å": 0.1}, "ground_state": {"method": "r²SCAN", "program": "dft", "energy_above_hull_meV_per_atom": 0, "magnetic_order": "none"}, "notes_on_the_results": {"notes": ["Without the coupling, the valence edge at the zone-boundary point k = (0, 0, 1.5) has three levels within 55 meV. With it, the second pair of levels there lies 104 meV lower than the first, and the third 130 meV lower. The closest fit to one threefold level has a split-off energy of 110 meV, with the reverse of the coupling's sign in p orbitals. That doesn't count as a value, since without the coupling another level lies only 178 meV beyond them, and may be among those pairs.", "Without the coupling, the conduction edge isn't a threefold level that lies clear of the other bands, so it gets no split-off energy.", "Spins at the valence edge: the band's two branches lie within 1 meV of each other. Near Γ they have no splitting that is linear in k, or one with a coefficient under 0.05 eV Å.", "Spins at the conduction edge: the band's two branches lie 14 meV apart. The edge lies 0.170 Å⁻¹ from the zone-boundary point k = (0.5, 0, 0.5), where time reversal makes them meet, and 7.2 meV lower than the band there. Near that point they part by 2αk, with a linear coefficient α of 0.10 eV Å along [0 1 0], 0.06 roughly along [3 1 −1], and next to nothing at right angles to both. The edge's offset is partly in a direction with less splitting, and parts the levels only as 0.093 Å⁻¹ would at the largest α. The spins turn the opposite way to k as k goes round the point, in Dresselhaus's pattern. Their component along any one axis makes up at most 70% of their squared length, with each direction of k weighted by its splitting squared. The points that are equivalent to it, or nearly, have other axes, and over them all the share is 64%. Rashba's pattern makes up 6% of the spins' squared length, with the same weights."]}, "run_times": {"this_property": ["r²SCAN+SOC single point with band energies (19 atoms, 32 k-points, with a search for the band edges over many further k-points): 10 min on 16 vCPUs (Intel Xeon)."]}}